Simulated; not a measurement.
{"formula": "Y3Pd2Au", "space_group": "Cmmm", "property": "electric field gradients and quadrupole couplings", "method": {"name": "r²SCAN", "program": "dft", "known_error": "In our tests on 74 crystals, 83 quadrupole couplings of various elements lay typically 10% from the measured ones, and within 25% four times in five, though small ones can be far off."}, "notes": ["Spin–orbit coupling is left out, which can move the gradients at and beside Au. In our tests it moved some heavy elements' by next to nothing, and Bi's in Bi₂Se₃ by over half."], "caution": "Some of these results are doubtful; see the notes after them.", "values": {"sites": null}, "structure": {"cell": {"a": 5.004, "b": 14.969, "c": 3.521}, "sites": [["Y", "2a", 0, 0, 0], ["Y", "4i", 0, 0.3307, 0], ["Pd", "4j", 0, 0.1667, 0.5], ["Au", "2c", 0.5, 0, 0.5]], "relaxed_in": "r²SCAN", "starting_structure": "a calculated one from the Alexandria database"}, "ground_state": {"method": "r²SCAN", "program": "dft", "energy_above_hull_meV_per_atom": 43, "magnetic_order": "none"}, "notes_on_the_results": {"notes": ["The gradients are for atoms at rest. Vzz is the tensor's principal value of largest size, in 10²¹ V/m², and η its asymmetry. C_Q is the size of eQVzz/h, for ¹⁹⁷Au, which has spin 3/2 and Q = +547 mb (Stone, IAEA, INDC(NDS)-0833, 2021). A site's number counts its element's sites in the structure's order. None is given as a value, since a gradient at Au didn't settle.", "The gradient at Au didn't settle, since its Vzz of about +0.16 changes by 0.35 on a coarser mesh of k-points.", "Vzz at other sites: Y1 −0.39, Y2 −0.15 (with η = 0.99, so of unsure sign), Pd −0.38 (with η = 0.89, so of unsure sign). Vzz at Y2 is unsure, since it changes much with the k-points.", "At another element's site that isn't called unsure, a coarser mesh of k-points may change the gradient by up to a quarter, or by 0.04 × 10²¹ V/m² where it is small.", "The remaining notes are on the crystal's structure and ground state.", "Another structure of this formula, one built by analogy with a form of Dy₃NiPd₂, in space group P2_1/m, lies 43 meV per atom below the crystal."]}, "run_times": {"this_property": ["r²SCAN single point with electric field gradients (6 atoms, 3,072 k-points, 800 eV cutoff): 39 s on 16 vCPUs (Intel Xeon).", "r²SCAN single point with electric field gradients (6 atoms, 1,404 k-points, 800 eV cutoff): 2.2 min on 4 vCPUs (Intel Xeon).", "Together these used 19 vCPU-minutes."]}}